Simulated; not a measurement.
{"formula": "BaZnSn", "space_group": "P6_3/mmc", "property": "Seebeck coefficient against doping and temperature", "of": {"carriers": "electrons"}, "method": {"name": "Boltzmann equation at a constant relaxation time, on HSE06's bands with spin–orbit coupling, as our own script fitted them to its levels and r²SCAN's", "program": "The DFT code and BoltzTraP2 26.3.1", "known_error": "In our tests on five undoped semimetals at 300 K, it had the wrong sign in two, and missed the measured coefficients by 8 to 79 μV/K, while it gave another, Fe₂VAl, a false gap of about 1 eV. In later tests with the DFT code on ScAs and WSi₂, whose bands overlap by over 1 eV, it had the right signs, and missed their small coefficients by up to 7 μV/K. Our only test on a doped crystal whose bands overlap by over 0.1 eV in r²SCAN was Cu₃SbSe₄, which is really a semiconductor, and there it missed measured coefficients by up to 370 μV/K."}, "notes": ["BoltzTraP2 interpolated the bands from 631 k-points that symmetry leaves distinct, and misses further points near the edges by about 3 meV.", "Each mass is that of one parabolic band with as many electrons and the same conductivity or Seebeck coefficient. Those are of the electrons alone, and count the undoped crystal's own among them.", "The values without an axis are for grains of all orientations side by side.", "While one sign of carrier conducts, the coefficient depends on how the relaxation time changes with energy, and not on its length. The second set of values has scattering in proportion to the density of states, which in doped crystals missed measurements by more, nearly always falling short, and sometimes had the wrong sign. Among undoped semimetals it had the measured sign in CoSi, NbP, NbAs, TaAs and ScAs, but on r²SCAN's bands not in Fe₂VAl.", "Doping only moves the Fermi level in the static crystal's bands, which is crude at 10²¹ per cm³. Phonon drag and polarons are left out, and whether the crystal can be so doped or so heated isn't calculated."], "caution": "Some of these results are doubtful; see the notes after them.", "structure": {"cell": {"a": 4.692, "c": 9.977}, "sites": [["Ba", "2a", 0, 0, 0], ["Zn", "2c", "1/3", "2/3", 0.25], ["Sn", "2d", "1/3", "2/3", 0.75]], "relaxed_in": "r²SCAN", "starting_structure": "a measured one from the Crystallography Open Database"}, "values": {"seebeck_coefficient_microvolt_per_K": null}, "ground_state": {"method": "r²SCAN", "program": "dft", "energy_above_hull_meV_per_atom": 0, "magnetic_order": "none"}, "notes_on_the_results": {"notes": ["The fit to HSE06's levels misses by more than our check allows. So the figures are only a guide, and aren't counted as this crystal's values.", "The bands are r²SCAN's, corrected by a fit to HSE06's own levels at 81 k-points. Near the edges the fit misses a point that is left out of it by about 41 meV, on average.", "The bands have an overlap of 0.62 eV, against an overlap of 0.71 eV in r²SCAN with spin–orbit coupling. A narrow gap or an overlap can change much with the method, and these results with it.", "Within 0.3 eV of their bottom, the conduction bands have minima at M (3 valleys). Valleys with a barrier of under 15 meV between them count as one.", "If the real crystal has a gap, even HSE06 may leave it too narrow or closed, since the structure was relaxed without one, which can move the bonds that set it.", "The undoped crystal's own electrons and holes change the coefficient by 10 μV/K or more up to 10²¹ per cm³ at 300 K, up to 10²¹ at 600 K and up to 10²¹ at 900 K, and the second set's often at heavier doping and lower temperature too. Those values hang on the overlap, and on giving electrons and holes the same relaxation time.", "The undoped values hang on the overlap, and the coefficient above all on the assumption that electrons and holes have the same relaxation time. At 300, 600 and 900 K the two sets disagree even in its sign, so the bands alone don't settle it.", "The highest power factor is sought among the dopings of 10¹⁷ to 10²¹ per cm³ that give the coefficient the carriers' own sign, and leave the Fermi level within 0.5 eV of the overlap. At 300, 600 and 900 K it is still rising at one of those limits. At 300, 600 and 900 K its coefficient is under 100 μV/K in size, so the carriers' own conduction of heat would leave a poor thermoelectric."]}, "run_times": {"this_property": ["r²SCAN+SOC single point with band energies, 9 runs (6 atoms, 405 k-points): from 12 s (bands at 8 k-points) to 76 s (bands at 158 k-points) on 16 vCPUs (AMD EPYC), summing to 4.2 min.", "Gaussian-process model of a hybrid's correction to the bands, 5 runs: 1 to 2 s each on 4 vCPUs, summing to 9 s.", "HSE06+SOC single point with band energies, 4 runs (6 atoms, 32 k-points, light settings): from 5.8 min (bands at 17 k-points) to 8.1 min (bands at 22 k-points) on 16 vCPUs (AMD EPYC), summing to 29 min.", "BoltzTraP2, band interpolation and Boltzmann transport (6 atoms, 9 bands, 631 irreducible k-points): 23 s on 4 vCPUs (Intel Xeon).", "BoltzTraP2, band interpolation and search for valleys (6 atoms, 9 bands, 631 irreducible k-points): 19 s on 4 vCPUs (Intel Xeon).", "Together these used 8.8 vCPU-hours."]}}